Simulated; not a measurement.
{"formula": "Fe3TiV2(PO4)6", "space_group": "P1", "property": "band gap", "method": {"name": "HSE06, without phonons or spin–orbit coupling", "program": "dft", "known_error": "In our tests on 44 magnetic insulators of 3d metals, HSE06 missed the measured gap, mostly an edge of absorption, by 0.7 eV on average, and was usually too wide."}, "notes": ["HSE06 can hold up moments and open a false gap in a compound that is really a metal, as many with one d electron or a mixed valence are.", "Coordinates of k are in the reciprocal axes of the conventional cell.", "The remaining notes are on the crystal's structure and ground state.", "r²SCAN+U can choose the wrong magnetic order, or give one to a crystal that really has none.", "With a U, an order of the d orbitals can distort a crystal far more than it really does."], "caution": "The crystal's structure or ground state is in some doubt; see the notes after the results.", "structure": {"cell": {"a": 8.386, "b": 8.403, "c": 8.433, "alpha": 61.19, "beta": 61.25, "gamma": 61.38}, "sites": [["Fe", "1a", 0, 0, 0], ["Fe", "1a", 0.2122, 0.2094, 0.2077], ["Fe", "1a", 0.7102, 0.7076, 0.7043], ["Ti", "1a", 0.4983, 0.4981, 0.4956], ["V", "1a", 0.3543, 0.353, 0.351], ["V", "1a", 0.8549, 0.853, 0.851], ["P", "1a", 0.105, 0.8094, 0.3991], ["P", "1a", 0.3078, 0.6058, 0.8964], ["P", "1a", 0.4027, 0.1037, 0.8083], ["P", "1a", 0.6077, 0.8997, 0.3046], ["P", "1a", 0.8122, 0.4021, 0.102], ["P", "1a", 0.8996, 0.3055, 0.604], ["O", "1a", 0.0404, 0.8448, 0.2419], ["O", "1a", 0.0979, 0.2879, 0.4496], ["O", "1a", 0.1071, 0.7623, 0.9014], ["O", "1a", 0.1785, 0.9629, 0.3555], ["O", "1a", 0.2459, 0.0363, 0.8452], ["O", "1a", 0.2621, 0.6076, 0.421], ["O", "1a", 0.2912, 0.4504, 0.0939], ["O", "1a", 0.3588, 0.177, 0.9609], ["O", "1a", 0.3611, 0.533, 0.7357], ["O", "1a", 0.4239, 0.2601, 0.6063], ["O", "1a", 0.4516, 0.0969, 0.2871], ["O", "1a", 0.4607, 0.6811, 0.8525], ["O", "1a", 0.5349, 0.7379, 0.3576], ["O", "1a", 0.604, 0.9451, 0.796], ["O", "1a", 0.6094, 0.4243, 0.2572], ["O", "1a", 0.6799, 0.8574, 0.4584], ["O", "1a", 0.7391, 0.3579, 0.5307], ["O", "1a", 0.7662, 0.904, 0.1069], ["O", "1a", 0.8022, 0.6021, 0.9412], ["O", "1a", 0.8493, 0.2453, 0.0357], ["O", "1a", 0.8554, 0.4586, 0.6782], ["O", "1a", 0.9026, 0.1061, 0.7626], ["O", "1a", 0.945, 0.7976, 0.5975], ["O", "1a", 0.9649, 0.3593, 0.1756]], "relaxed_in": "r²SCAN+U (U = 2.5 eV on Fe, 1.4 eV on Ti and 1 eV on V)", "starting_structure": "a calculated one from the Materials Project"}, "values": {"band_gap_eV": 1.18, "gap_type": "direct", "valence_top_at": "zone-boundary point k = (0, 0.5, 0.5)", "conduction_bottom_at": "zone-boundary point k = (0, 0.5, 0.5)", "least_direct_gap_eV": 1.18, "sizes_of_the_largest_moments_within_atomic_spheres_μB": {"Fe": 4.02, "V": 2.25}}, "ground_state": {"method": "r²SCAN+U", "program": "dft", "energy_above_hull_meV_per_atom": 45, "band_gap_eV": 0.11, "magnetic_order": "ferrimagnetic", "kind_of_order_is_decided_in_this_method": false}, "notes_on_the_results": {"notes": ["Both edges belong to the spin of the negative moments.", "The valence bands are as high at the zone-boundary point k = (0.5, 0.5, 0), to within 0.01 eV.", "The remaining notes are on the crystal's structure and ground state.", "The crystal's structure is within 0.1 Å of space group R3.", "The crystal's relaxation began in space group R3 with 36 atoms in the primitive cell, and didn't keep that symmetry.", "The magnetic order is undecided, since the lowest states are too close to rank with confidence."]}, "run_times": {"this_property": ["HSE06 single point with band energies, 2 runs (36 atoms, 3×3×3 k-mesh, bands at 7 k-points, spin-polarised): 3.0 min each on 32 vCPUs (Intel Xeon)."]}}